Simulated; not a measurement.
{"formula": "Ba7SrTi8O24", "space_group": "I4mm", "property": "core-level binding energy in X-ray photoemission", "of": {"line": "Sr 3d5/2"}, "method": {"name": "HSE06 without the valence electrons' spin–orbit coupling, with a core electron taken out of one atom in a supercell of 80 atoms, and the valence electrons relaxed (ΔSCF)", "program": "dft", "known_error": "In our tests without moments, this calculation in HSE06 put 15 measured lines of elements past Ti too low by 0.4 to 2.8 eV, so only differences between one element's crystals should be set against measurements."}, "notes": ["The hole leaves the supercell charged. The DFT code adds 0.37 eV for its periodic images, with the electrons' permittivity of 5.0 to 5.7 that it gives in r²SCAN.", "Counted from the valence band's top, an energy tells as much of that top as of the atom's charge, and a spectrum that is counted from the Fermi level would lie higher.", "The energies are the calculation's own, with no measured line to set their scale. In the supercell, the DFT code's search for a lower state of the electrons was off. Satellites, vibrations and surfaces are left out.", "The remaining notes are on the crystal's structure and ground state.", "The gap in r²SCAN is typically 20 to 30% too narrow, by our tests."], "values": {"binding_energy_from_the_valence_band_top_eV": 129.9, "counted_from": "the valence band's top"}, "structure": {"cell": {"a": 7.928, "c": 16.353}, "sites": [["Ba", "2a", 0, 0, 0], ["Ba", "2a", 0, 0, 0.2486], ["Ba", "2a", 0, 0, 0.4981], ["Ba", "4b", 0, 0.5, 0.2488], ["Ba", "4b", 0, 0.5, 0.499], ["Sr", "2a", 0, 0, 0.7528], ["Ti", "8c", 0.2482, 0.2482, 0.6292], ["Ti", "8c", 0.2489, 0.2489, 0.8774], ["O", "8c", 0.2455, 0.2455, 0.7406], ["O", "8c", 0.2494, 0.2494, 0.9894], ["O", "8d", 0.2466, 0, 0.8671], ["O", "8d", 0.2481, 0, 0.6189], ["O", "8d", 0.251, 0, 0.1201], ["O", "8d", 0.2511, 0, 0.3679]], "relaxed_in": "r²SCAN", "starting_structure": "an ordered model of a disordered alloy, made by putting other elements into a structure from the Materials Project or the Crystallography Open Database and relaxing it with the learned potential PET-OMat"}, "ground_state": {"method": "r²SCAN", "program": "dft", "energy_above_hull_meV_per_atom": 4, "magnetic_order": "none"}, "notes_on_the_results": {"notes": ["The same calculation in plain r²SCAN gives 131.98 eV. Part of that difference is the core's own, and alike in all of the element's crystals."]}, "run_times": {"this_property": ["HSE06 single point (40 atoms, 12 k-points): 63 s on 16 vCPUs (AMD EPYC).", "r²SCAN DFPT permittivity and Born charges with their ground state (40 atoms, 36 k-points, further k-points of its own for the field's response): 67 s on 16 vCPUs (AMD EPYC).", "pydefect, image-charge correction: 2 s on 4 vCPUs (AMD EPYC).", "HSE06 ΔSCF core-level binding energy from a ground state and a spin-polarised core-hole run (80 atoms, 6 k-points): 27 min on 32 vCPUs (AMD EPYC).", "r²SCAN single point (40 atoms, 12 k-points): 39 s on 4 vCPUs (AMD EPYC).", "r²SCAN ΔSCF core-level binding energy from a ground state and a spin-polarised core-hole run (80 atoms, 6 k-points): 1.9 min on 16 vCPUs (AMD EPYC).", "Together these used 15 vCPU-hours."]}}